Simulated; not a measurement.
{"formula": "KScO2", "space_group": "R-3m", "property": "point defect", "of": {"defect": "interstitial O"}, "method": {"name": "HSE06 supercell at one k-point, with the atoms held where r²SCAN left them after a search in PBEsol, and corrected for its size", "program": "VASP 6.6.1, with our DFT code for the band gap and the permittivities, and pydefect 0.10.1 for the correction"}, "notes": ["Charges from +2 to −2 were calculated, in a supercell of 64 atoms whose images lie 9.6 Å apart. There, at one mean-value k-point, away from Γ, VASP relaxed 18 defect structures with PBEsol, and then, with r²SCAN, the best at each charge that the defect held. A relaxation stops, often at its first step in the second functional, once it is predicted to gain under 4 meV more in the first or 8 meV in the second, and that gain is counted. One that runs out of steps may have up to 50 meV left. The size correction (after Kumagai and Oba) uses a static permittivity of 8.4 to 19.0 by axis.", "Each charge's spin was chosen at a k-point that splits degenerate levels, and in PBEsol unless another came close there, so a higher one may be the true one. Only its likeliest places were calculated, so a lower one may have been missed. Only the nearest neighbours are listed, so longer bonds may be left out.", "The remaining notes are on the crystal's structure and ground state.", "The gap in r²SCAN is typically 20 to 30% too narrow, by our tests."], "caution": "Some of these results are doubtful; see the notes after them.", "values": {"host_band_gap_eV": 5.36, "stable_charges": [1, 0, -2], "transition_levels": [{"charges": "+1/0", "above_valence_band_eV": 0.82, "below_conduction_band_eV": 4.54}, {"charges": "0/-2", "above_valence_band_eV": 3.5, "below_conduction_band_eV": 1.87}]}, "structure": {"cell": {"a": 3.213, "c": 18.314}, "sites": [["K", "3a", 0, 0, 0], ["Sc", "3b", 0, 0, 0.5], ["O", "6c", 0, 0, 0.226]], "relaxed_in": "r²SCAN", "starting_structure": "a calculated one from the Materials Project"}, "ground_state": {"method": "r²SCAN", "program": "our DFT code", "energy_above_hull_meV_per_atom": 0, "magnetic_order": "none"}, "notes_on_the_results": {"notes": ["VASP then ran HSE06 on five of the defect's structures and on the perfect cell, with the atoms held. Those are the states that were stable in r²SCAN or might become so, and the hybrid hasn't tested any other charge. The valence-band top is the perfect cell's highest level, moved by r²SCAN's step from its k-point to the true top, and the gap of 5.4 eV is HSE06's by our DFT code.", "As the Fermi level rises through the gap, the defect's charge goes from +1 to 0, then −2. (+1/0) lies 0.82 eV above the valence-band top and 4.54 eV below the conduction-band bottom. (0/−2) lies 3.50 eV above the valence-band top and 1.87 eV below the conduction-band bottom. It takes more than one electron at once (negative U), and there the charge −1 lies 0.17 eV higher.", "Counting from the valence-band top, the study from r²SCAN's energies, in the same gap, has (+1/0) at 1.06 eV; (0/−2) at 3.31 eV.", "At a charge of −2, it has 1 Sc at 1.85 Å and 3 K at 2.28 Å. At a charge of 0, it has 1 O at 1.46 Å. At a charge of +1, with one unpaired electron and 47% of the atoms' spin on one O, it has 1 O at 1.41 Å.", "At a charge of +1, HSE06 leaves a force of 2.2 eV/Å, net of any in the perfect cell, on an atom, so that state might gain up to some tenths of an eV by relaxing.", "HSE06 often makes so wide a gap too narrow, by a few tenths of an eV or, in the widest, by over 2 eV, so levels may lie further from one edge or both than is given, and one just inside the true gap may be missed."], "on_the_method": {"known_error": "This sort of defect wasn't checked systematically, but donors' levels deeper than 0.1 eV were 0.3 eV from measured ones on average, and anion vacancies' 0.5 eV."}}, "run_times": {"this_property": ["Our DFT code, r²SCAN single point (4 atoms, 196 k-points): 2 s on 4 vCPUs (AMD EPYC).", "Our DFT code, HSE06 single point with band energies (4 atoms, 100 k-points, bands at 4 k-points): 77 s on 16 vCPUs (Intel Xeon).", "Our DFT code, r²SCAN single point with band energies (4 atoms, 432 k-points, bands at 4 k-points): 4 s on 4 vCPUs (AMD EPYC).", "Our DFT code, r²SCAN DFPT Γ-point phonons, permittivity and Born charges with their ground state (4 atoms, 196 k-points, further k-points of its own for the field's response): 13 s on 4 vCPUs (AMD EPYC).", "pydefect, finite-size charge corrections, 21 runs: 2 to 3 s each on 4 vCPUs (AMD EPYC), summing to 47 s.", "Its runs, timed or not, include those on the perfect crystal, and the semilocal search for the defect's structures."]}}